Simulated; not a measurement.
{"formula": "CaIr2Zn3", "space_group": "P6/mmm", "property": "electric field gradients and quadrupole couplings", "method": {"name": "r²SCAN", "program": "dft", "known_error": "These runs use's own PAW data, which differ from the ground state's."}, "notes": ["The gradients are for atoms at rest. Vzz is the tensor's principal value of largest size. A coupling is the size of eQVzz/h, for the isotope's tabulated quadrupole moment Q (Stone, IAEA, INDC(NDS)-0833, 2021). A site's number counts its element's sites in the structure's order.", "Spin–orbit coupling is left out, which can move the gradients at and beside Ir. In our tests it moved some heavy elements' by next to nothing, and Bi's in Bi₂Se₃ by over half."], "caution": "Some of these results are doubtful; see the notes after them.", "structure": {"cell": {"a": 9.284, "c": 4.125}, "sites": [["Ca", "1a", 0, 0, 0], ["Ca", "2d", "1/3", "2/3", 0.5], ["Ir", "6l", 0.1812, 0.3624, 0], ["Zn", "3f", 0.5, 0, 0], ["Zn", "6k", 0.2949, 0, 0.5]], "relaxed_in": "r²SCAN", "starting_structure": "a guess, made by putting other elements into another crystal's structure, and relaxing or resizing it with learned potentials"}, "values": {"sites": {"Ca1": {"Vzz_1e21_V_per_m2": 7.34, "asymmetry": 0.0, "isotope": "43Ca", "quadrupole_coupling_size_MHz": 7.24, "highest_NQR_line_MHz": 1.55}, "Ca2": {"Vzz_1e21_V_per_m2": -0.87, "asymmetry": 0.0, "isotope": "43Ca", "quadrupole_coupling_size_MHz": 0.863, "highest_NQR_line_MHz": 0.185}, "Ir": {"Vzz_1e21_V_per_m2": -19.1, "asymmetry": 0.68, "Vzz_axis": "at right angles to c", "isotope": "191Ir", "quadrupole_coupling_size_MHz": 378, "highest_NQR_line_MHz": 203}, "Zn1": {"Vzz_1e21_V_per_m2": 10.9, "asymmetry": 0.88, "isotope": "67Zn", "quadrupole_coupling_size_MHz": 32.2, "highest_NQR_line_MHz": 8.68}, "Zn2": {"Vzz_1e21_V_per_m2": 10.9, "asymmetry": 0.45, "isotope": "67Zn", "quadrupole_coupling_size_MHz": 32.2, "highest_NQR_line_MHz": 9.31}}}, "ground_state": {"method": "r²SCAN", "program": "dft", "energy_above_hull_meV_per_atom": 0, "magnetic_order": "none"}, "notes_on_the_results": {"notes": ["By Löwdin's projections in the DFT code, Ir's d orbitals hold 8.53 electrons, and dxy + dx²−y² − (dxz + dyz)/2 − dz² is +0.19, with z along the axis of Vzz. These counts move charge from anions to cations, so they compare only between sites with like neighbours, and to about 0.03 electron. A positive imbalance makes Vzz more positive, but uneven p orbitals, which aren't counted, often outweigh it.", "The gradient at Ir is less sure than the known error says.", "At Ca1, Ca2, Zn1 and Zn2, a coarser mesh of k-points may change the gradient by up to a quarter, or by 0.04 × 10²¹ V/m² where it is small.", "Where the asymmetry is near 1, Vzz's sign and axis say little.", "The remaining notes are on the crystal's structure and ground state.", "Learned potentials relaxed some other structures of this formula and put them higher, and DFT didn't calculate them, so one may still be lower."]}, "run_times": {"this_property": ["r²SCAN single point with electric field gradients (18 atoms, 784 k-points): 2.2 min on 4 vCPUs (Intel Xeon).", "r²SCAN single point with electric field gradients on a coarser k-mesh as a check (18 atoms, 324 k-points): 64 s on 4 vCPUs (Intel Xeon).", "r²SCAN single point (18 atoms, 324 k-points): 1.8 min on 4 vCPUs (Intel Xeon).", "Together these used 20 vCPU-minutes."]}}